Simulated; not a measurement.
{"material": "amorphous Sb₄₅Te₅₅", "family": "selector and phase-change alloys", "design": {"base": "Sb", "second": "Te", "second_percent": 55, "third": null, "third_percent": 0, "fourth": null, "fourth_percent": 0}, "nominal_atomic_percent": {"Sb": 45.0, "Te": 55.0}, "method": "One cell of this glass, which learned potentials quenched from the melt and DFT then relaxed. One cell's values scatter about the glass's. The melts were cooled under a load, which was chosen to bring six trial glasses near their measured densities. So fast a quench leaves more disorder than a real glass has, and the composition may really crystallise or unmix. VASP then calculated the cells in r²SCAN+rVV10 at one k-point, without spin. A cell counts as relaxed if no force is over 0.15 eV/Å. A learned potential proposes how the ions follow a strain or a field, and directions in which it slides are pinned. That can leave one cell's modulus a fifth too high. The moduli are Voigt's averages, an upper bound. Neighbours are counted within 0.4 Å of the sum of their covalent radii but not across four-membered rings, and their means are over the atoms. The mean bond length averages each kind of bond's median. The formation energy is from the elements' crystals and molecules, whose runs had their own cutoff and k-meshes, with no correction. The electrons' responses are plain r²SCAN's. The spectrum is of independent electrons on a finer mesh, with the empty bands raised by HSE06's shift. Tauc's line is fitted where α is 100,000 to 400,000 per cm. The index is at 1550 nm, from that spectrum alone. The index leaves out the defects' absorption, below the Tauc gap or under 0.25 eV in r²SCAN. A nearly gapless cell's index can be a fifth from the others'.", "check_against_measurements": {"summary": "Against measurements on chalcogenide films and glasses, this method's mean error, and its root-mean-square error in a change, were: density 3% low and 4% (32 cases, and 1 with no value); Young's modulus 14% low and 20% (32 cases); index 7% high and 11% (18 cases); dielectric constant κ 4% high and 24% (8 cases, and 2 with no value); Tauc gap 22% low and 29% (27 cases). Over amorphous materials of all sorts, they were 1% high and 2% for 50 bond lengths, and 1% high and 13% for 53 coordination numbers. Between like materials the Tauc gap did no better than predicting no change. There were too few cases to judge dielectric constant κ. No formation energy or thermal conductivity was compared.", "properties": {"density": {"bar": "met", "least_change_taken_as_resolved": "10%"}, "Young's modulus": {"bar": "missed, with an error in a change of 20%, against a bar of 13% and 44% for predicting no change", "least_change_taken_as_resolved": "22%"}, "refractive index": {"bar": "missed, with an error in a change of 11%, against a bar of 3.5% and 22% for predicting no change", "least_change_taken_as_resolved": "13%"}, "mean bond length": {"bar": "missed, with an error in a change of 2.7% among films, against a bar of 2% and 22% for predicting no change", "least_change_taken_as_resolved": "4%"}, "mean coordination number": {"bar": "missed, with an error in a change of 13% (15% among films), against a bar of 10% and 69% for predicting no change", "least_change_taken_as_resolved": "17%"}}, "failed": {"Tauc gap, between like materials": "an error in a change of 29%, against a bar of 9% and 24% for predicting no change"}}, "atoms_in_the_cell": {"Sb": 44, "Te": 54}, "density_g_per_cm3": 5.875, "youngs_modulus_gpa": 22.101, "mean_coordination": 2.633, "mean_bond_length_angstrom": 2.901, "formation_energy_ev_per_atom": 0.007, "bulk_modulus_gpa": 17.738, "shear_modulus_gpa": 8.551, "failures": [], "structure_from_the_learned_potential": {"cubic_cell_side_angstrom": 14.872, "positions_angstrom": {"Sb": [[11.809, 8.183, 7.034], [0.65, 12.689, 6.133], [5.798, 12.516, 5.16], [6.39, 14.594, 2.574], [3.476, 2.238, 9.518], [12.314, 4.333, 12.804], [4.662, 8.464, 6.598], [0.055, 4.83, 14.075], [7.297, 13.118, 13.276], [4.946, 8.35, 2.811], [10.361, 13.294, 10.586], [1.377, 2.328, 13.25], [9.189, 4.426, 10.988], [3.776, 13.342, 9.614], [7.21, 10.91, 8.985], [7.561, 10.229, 13.032], [11.844, 8.747, 4.213], [0.649, 6.7, 7.735], [6.308, 3.982, 7.229], [14.128, 0.608, 8.798], [8.695, 1.367, 8.56], [11.836, 4.313, 8.465], [2.471, 1.02, 4.358], [12.286, 7.996, 11.075], [7.956, 3.995, 14.038], [11.635, 2.991, 4.024], [11.359, 6.982, 13.631], [13.941, 7.801, 0.129], [4.057, 13.393, 1.273], [6.92, 7.625, 0.747], [0.333, 3.877, 2.134], [5.545, 1.645, 12.334], [3.222, 4.971, 4.769], [13.109, 13.207, 14.305], [10.691, 5.23, 2.406], [5.24, 7.695, 10.675], [0.451, 11.473, 2.255], [2.76, 10.108, 13.959], [10.428, 14.383, 1.848], [0.167, 14.093, 11.207], [11.514, 14.708, 5.967], [9.806, 10.798, 4.589], [1.54, 6.506, 12.04], [4.613, 3.266, 1.367]], "Te": [[11.829, 12.763, 3.869], [2.837, 8.324, 9.232], [2.327, 1.39, 1.462], [14.692, 14.54, 4.178], [5.198, 10.577, 11.065], [10.239, 6.544, 9.263], [9.633, 6.881, 4.607], [9.303, 1.353, 3.682], [1.757, 9.07, 1.522], [10.221, 10.633, 7.381], [8.329, 6.56, 12.692], [0.836, 2.907, 10.481], [6.517, 4.448, 10.05], [7.271, 13.738, 10.42], [9.493, 3.459, 6.776], [12.918, 10.381, 1.141], [11.443, 1.094, 10.002], [13.086, 1.878, 1.852], [6.775, 1.258, 0.16], [7.326, 5.011, 1.795], [13.126, 5.485, 6.267], [10.526, 3.094, 14.821], [5.905, 6.408, 4.776], [12.985, 12.12, 11.643], [6.658, 9.828, 4.673], [9.414, 8.66, 1.725], [5.938, 1.203, 7.483], [0.164, 8.961, 12.436], [14.199, 9.183, 8.198], [13.448, 6.217, 2.77], [5.217, 2.485, 4.093], [3.488, 14.616, 12.432], [13.874, 5.76, 10.424], [10.169, 10.067, 14.272], [1.493, 11.805, 9.985], [3.542, 4.61, 7.984], [9.879, 14.219, 13.205], [14.672, 10.304, 4.851], [5.264, 10.821, 0.592], [1.024, 12.911, 14.393], [9.318, 10.132, 10.79], [0.821, 3.211, 5.095], [4.248, 11.466, 7.3], [8.223, 12.553, 1.645], [3.916, 7.477, 13.587], [9.055, 13.863, 7.056], [3.283, 12.386, 3.814], [4.012, 3.91, 13.049], [6.958, 8.052, 8.255], [1.744, 7.427, 5.159], [2.304, 0.283, 7.772], [2.975, 5.661, 1.962], [13.095, 12.96, 7.691], [13.456, 1.015, 13.222]]}}, "structure_relaxed_by_dft": {"cubic_cell_side_angstrom": 15.127, "positions_angstrom": {"Sb": [[11.949, 8.305, 7.093], [0.566, 12.891, 6.237], [5.696, 12.579, 5.2], [6.398, 14.936, 2.597], [3.505, 2.188, 9.605], [12.6, 4.587, 13.044], [4.738, 8.576, 6.728], [0.14, 4.855, 14.268], [7.483, 13.365, 13.528], [4.972, 8.264, 2.879], [10.59, 13.573, 10.855], [1.44, 2.376, 13.403], [9.295, 4.647, 11.123], [3.808, 13.451, 9.645], [7.411, 11.12, 9.231], [7.681, 10.454, 13.311], [12.004, 8.845, 4.274], [0.63, 6.833, 7.817], [6.434, 4.199, 7.429], [14.171, 0.597, 9.066], [8.872, 1.459, 8.716], [12.039, 4.457, 8.568], [2.371, 1.027, 4.365], [12.709, 8.241, 11.294], [8.19, 4.11, 14.237], [11.826, 3.069, 4.001], [11.678, 7.242, 13.876], [14.201, 8.0, 0.049], [4.152, 13.634, 1.213], [6.989, 7.671, 0.786], [0.252, 3.904, 2.115], [5.634, 1.713, 12.665], [3.225, 5.015, 4.868], [13.654, 13.641, 14.675], [10.849, 5.3, 2.373], [5.341, 7.985, 10.804], [0.395, 11.536, 2.289], [2.947, 10.247, 14.347], [10.538, 14.603, 2.032], [0.197, 14.23, 11.329], [11.712, 14.921, 6.068], [9.925, 10.874, 4.707], [1.597, 6.622, 12.238], [4.522, 3.271, 1.39]], "Te": [[11.904, 12.916, 4.003], [2.946, 8.431, 9.344], [2.246, 1.318, 1.454], [14.885, 14.701, 4.236], [5.318, 10.874, 11.226], [10.497, 6.688, 9.479], [9.873, 6.951, 4.771], [9.517, 1.372, 3.87], [1.837, 9.211, 1.61], [10.378, 10.787, 7.473], [8.359, 6.646, 12.935], [0.919, 2.975, 10.613], [6.602, 4.678, 10.218], [7.595, 14.099, 10.742], [9.761, 3.544, 6.934], [13.13, 10.486, 1.041], [11.666, 1.164, 10.388], [13.234, 1.912, 1.818], [6.857, 1.367, 0.244], [7.375, 5.031, 1.7], [13.356, 5.691, 6.372], [10.804, 3.277, 15.101], [5.988, 6.426, 4.844], [13.282, 12.398, 12.083], [6.597, 9.908, 4.665], [9.412, 8.738, 1.804], [6.265, 1.403, 7.433], [0.271, 9.105, 12.595], [14.403, 9.286, 8.304], [13.601, 6.216, 2.613], [5.13, 2.528, 4.097], [3.554, 14.985, 12.425], [14.165, 5.92, 10.631], [10.189, 10.272, 14.688], [1.458, 11.984, 9.979], [3.612, 4.574, 8.048], [10.199, 14.023, 13.608], [14.929, 10.479, 4.936], [5.407, 11.029, 0.61], [1.241, 12.98, 14.589], [9.453, 10.366, 11.057], [0.753, 3.272, 5.075], [4.148, 11.491, 7.298], [8.285, 12.892, 1.783], [4.002, 7.606, 13.767], [9.371, 14.101, 7.433], [3.276, 12.688, 3.748], [4.105, 3.991, 13.286], [7.108, 8.31, 8.412], [1.821, 7.571, 5.282], [2.354, 0.21, 7.908], [2.942, 5.704, 2.029], [13.28, 13.204, 7.825], [13.842, 1.024, 13.409]]}}, "run_times": ["melt and quench on a learned NEP in LAMMPS, and an anneal on PET-MAD-S 1.6, 6 runs (98 to 102 atoms): 943 to 1,427 s each on 4 vCPUs (AMD EPYC).", "r²SCAN+rVV10 relaxation in VASP, 6 runs (98 to 102 atoms): 776 to 2,567 s each on 16 vCPUs (AMD EPYC).", "r²SCAN response to a field in VASP, 2 runs (98 to 102 atoms): 3,730 to 4,122 s each on 16 vCPUs (Intel Xeon).", "r²SCAN+rVV10 elastic constants in VASP, 6 runs (98 to 102 atoms): 959 to 1,608 s each on 16 vCPUs (AMD EPYC, Intel Xeon).", "HSE06 levels in VASP, 4 runs (98 to 102 atoms): 152 to 295 s each on 16 vCPUs (AMD EPYC, Intel Xeon).", "r²SCAN optical spectrum in VASP, 4 runs (98 to 102 atoms): 495 to 756 s each on 16 vCPUs (AMD EPYC, Intel Xeon).", "r²SCAN response to a field in VASP, with no result, 2 runs: 79 to 121 s each on 16 vCPUs (AMD EPYC)."]}